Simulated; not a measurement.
{"formula": "In4Sn5", "space_group": "C2/m", "property": "plasma frequency and Fermi velocity", "method": {"name": "r²SCAN", "program": "The DFT code and BoltzTraP2 26.3.1", "known_error": "In our tests on 28 metals, its plasma frequencies missed the measured ones by 13% in the median and were mostly too high, most of all in the magnets Fe and FeSn, at 1.7 and 2.6 times the measured."}, "notes": ["BoltzTraP2 interpolated the bands from 13756 irreducible k-points. The sums over the Fermi surface are at 300 K, without spin–orbit coupling. The plasma frequency is Drude's, unscreened. All electrons are taken to have one mean free path λ, which isn't calculated. Correlations that make electrons heavier are left out.", "The remaining notes are on the crystal's structure and ground state.", "r²SCAN puts grey tin, the reference for Sn, about 0.1 eV per atom too far below white tin, the metal (against the real difference in Mehl et al., arXiv:2010.07168). So a metal's formation energy can be about 0.1 eV too high for each Sn atom, as our fit to measured intermetallics also finds, with a wide scatter. That changes its energy above the hull only where elemental Sn is a competing phase."], "caution": "The crystal's structure or ground state is in some doubt; see the notes after the results.", "values": {"plasma_frequency_eV": 7.66, "rms_fermi_velocity_1e5_m_per_s": 12.2, "resistivity_times_mean_free_path_1e-16_ohm_m2": 11.0, "lowest_plasma_frequency_eV": 5.42, "highest_plasma_frequency_eV": 8.63, "resistivity_times_mean_free_path_along_best_axis_1e-16_ohm_m2": 9.1, "resistivity_times_mean_free_path_along_worst_axis_1e-16_ohm_m2": 17.8}, "structure": {"cell": {"a": 9.802, "b": 5.491, "c": 9.091, "beta": 89.99}, "sites": [["In", "4i", -0.0004, 0, 0.6688], ["In", "4i", 0.334, 0, 0.6647], ["Sn", "2a", 0, 0, 0], ["Sn", "4i", 0.3329, 0, 0.3308], ["Sn", "4i", 0.3334, 0, 0.0055]], "relaxed_in": "r²SCAN", "starting_structure": "a calculated one from the Alexandria database"}, "ground_state": {"method": "r²SCAN", "program": "dft", "energy_above_hull_meV_per_atom": 70, "magnetic_order": "none"}, "notes_on_the_results": {"notes": ["The plasma frequency is 8.63 eV along a, 8.50 along b and 5.42 along c, with a root mean square of 7.66. On their own k-mesh, these sums have 0.41 states per eV and atom at the Fermi level.", "The resistivity times λ is 9.10 × 10⁻¹⁶ Ω m² along a, 9.43 along b and 17.8 along c, with a harmonic mean of 11.0.", "The remaining notes are on the crystal's structure and ground state.", "The crystal's relaxation moved far from the starting structure."]}, "run_times": {"this_property": ["r²SCAN single point with band energies, 19 runs (9 atoms, 180 k-points): from 13 s (bands at 94 k-points) to 59 s (bands at 1,965 k-points) on 16 vCPUs (AMD EPYC), summing to 12 min.", "BoltzTraP2, band interpolation and Boltzmann transport, 4 runs (9 atoms, 11 bands): from 18 s (94 irreducible k-points) to 36 s (1,713 irreducible k-points) on 4 vCPUs (AMD EPYC), summing to 1.7 min.", "BoltzTraP2, band interpolation and Boltzmann transport, 2 runs (9 atoms, 11 bands): 64 s (4,903 irreducible k-points) and 11 min (13,756 irreducible k-points) on 32 vCPUs.", "Together these used 9.5 vCPU-hours."]}}